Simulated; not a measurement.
{"step": "Ti(NH2)F* + H* → Ti(NH2)* + HF*", "face": "TiN(100)", "about": "Part of a network of reactions for the thermal atomic layer deposition of TiN on itself. The slab was cut from the crystal at rev-vdW-DF2's lattice (a = 4.230 Å), and is 6.4 Å thick, with its lowest 50% of atoms held and N and Ti outermost. In rev-vdW-DF2 it had the lowest surface energy of 6 endings with the film's own formula, of 6 low-index faces that aren't polar, each in its smallest cell. In rev-vdW-DF2's tests of this slab with Cl, CO and an adatom, a finer k-mesh than the energies' moved an energy of adsorption by up to 0.03 eV (1.4%), a wider cell (where the site was the same) by 0.010 eV (0.5%), and more held layers by 0.12 eV (6.2%), where the percentages are of those energies' mean size. Its low work function can bring the program's warning of density in the vacuum, but 7.5 Å more vacuum moved the energies of NH₃, NH₂ and Br by under 0.001 eV (0.1% of their binding). Vibrations are taken on a rigid slab, so by the reduced mass the stretch of a bond to one of its N, other than H's, can be a quarter or more too low.", "method": "Plane-wave PAW DFT in our DFT code. rev-vdW-DF2 made the structures and vibrations, from starts that learned potentials proposed, and r²SCAN+rVV10, optB88-vdW and RPBE are single points on those structures. optB88-vdW is close kin to rev-vdW-DF2, so their agreement shows little, and RPBE has no dispersion, so it binds large fragments too weakly. A star marks what is adsorbed. Each fragment is alone in its cell on a clean face, where a film that grows is crowded and rough. Energies are electronic, with no zero-point energy unless they say so. The slab is Ti48N48, with its lowest 48 atoms held, in a cell of 1.07 nm² by 22.5 Å, with a dipole correction. Its k-mesh is 2×2 shifted for structures and 3×3 for energies, which are extrapolated from a Gaussian smearing of 0.2 eV. Each energy had a search for lower electronic states. rev-vdW-DF2's also tested for a magnet, and the other methods have spin only where it found one. Wavenumbers are with the slab held still, so by the reduced mass the stretch of a bond to one of its atoms is too low, by up to about half where that atom is much the lighter. Reactants and products are each at their lowest found, and apart, from runs that aren't among those timed here. Atoms count as bonded within 1.22 times the sum of their covalent radii plus 0.1 Å, and hollows of different stacking aren't told apart.", "search": "The learned potential PET-MAD began 18 scans and 40 guesses with the bonds half made, and refined the lowest, which it also tried at 24 other places. Another learned potential climbed from 32 copies of the lowest tops. DFT tried 4 of the lowest paths, and a lower one may exist. Moves between sites and conformers are taken to be faster than the step. One calculator jumped between all these structures, which is the likely cause of any warning on its trajectory's energy.", "known_errors": ["Against 15 barriers of small molecules on Ru, Rh, Ir and NiAl, derived from measurements (three are those of functionals that match molecular beams, one of them RPBE), the mean absolute error was 0.41 eV (46% of the mean size) in rev-vdW-DF2, 0.50 (55%) in r²SCAN+rVV10, 0.35 (39%) in optB88-vdW and 0.16 (18%) in RPBE. On average rev-vdW-DF2 put the 7 from the gas 0.56 eV (77%) too low, the 5 splittings on the surface 0.29 eV (31%) too low and the 3 recombinations 0.28 eV (22%) too high. In rev-vdW-DF2, 29 differences between them of over 0.2 eV (0.87 on average) were 58% off, and 86% had the right sign. So rev-vdW-DF2 missed our pass mark (0.2 eV and 25%, with differences under 50% off and 85% right in sign). RPBE met it. Trends between faces are barely tested. No measured case had a halogen, a precursor or a large ligand, or was on Mo or a silicide.", "In all 26 whole reactions that were checked against tabulated enthalpies (of metal halides, carbonyls and RuO₄), all four methods put the way from the gaseous precursor to the film too far uphill, by a mean 1.6 to 1.9 eV a molecule (47% to 57% of the mean size). Their spread doesn't show this error, and how it's shared among the steps is unknown.", "A random 162 steps were searched again on PET-MAD alone, about three times as hard and from another seed. In rev-vdW-DF2 its top was over 0.1 eV lower (about 14% of a typical barrier) in 24, and that much higher in 11. Only 10 of the lower ones were converged saddles that lead to the products, and those were at most 0.5 eV lower.", "As a test of the program alone, VASP made r²SCAN+rVV10 single points on the same structures for 1099 steps of smaller fragments without spin. Its barriers differed from our DFT code's by a mean 0.004 eV (0.6% of their mean size), and by at most 0.03."], "outcome": "The top is a saddle that was converged on DFT's forces, with a negative curvature along its mode. DFT relaxations from its two sides gave the structures before and after it. Those could stop at 0.05 eV/Å, so either may be a shelf and no true minimum.", "top_above_the_reactants_eV": {"rev-vdW-DF2": 2.54, "r²SCAN+rVV10": 2.77, "optB88-vdW": 2.68, "RPBE": 2.41, "range": "0.36 eV, 14% of their mean size (0.23 eV without RPBE)"}, "rates": {"about": "By transition-state theory, at kT/h over the highest in free energy of the top and the two sides, with no tunnelling, diffusion or count of equivalent paths. Where two fragments meet, a constant is per site, and is to be multiplied by both coverages. The adsorbate's atoms vibrate harmonically on a rigid slab, with imaginary modes and those under 50 cm⁻¹ raised to that, which understates the entropy of what is loosely bound.", "°C": [200, 300, 400], "forward": {"rev-vdW-DF2_zero_point_change_to_the_top_eV": 0.08, "rev-vdW-DF2_prefactor_over_the_top_at_300_°C_per_s": "1.9e+13", "log10_rate_constant_per_s": {"rev-vdW-DF2": [-14.7, -9.8, -6.4], "r²SCAN+rVV10": [-17.1, -11.8, -8.1], "optB88-vdW": [-16.1, -11.0, -7.4], "RPBE": [-13.2, -8.6, -5.3], "range": [3.9, 3.2, 2.8], "range_without_RPBE": [2.4, 2.0, 1.7]}}}, "in_rev-vdW-DF2": {"apart": {"Ti(NH2)F*": "Ti to 1 N and 4 Ti; F to 1 Ti; N to 1 Ti", "H*": "H to 1 Ti", "Ti(NH2)*": "Ti to 1 N and 4 Ti; N to 1 Ti"}, "along_the_path": {"before": {"eV_against_the_top_on_the_structures_mesh": -1.51, "parting_Ti1–F2_Å": 1.88, "forming_F2–H6_Å": 2.26, "bonded": "Ti to 1 N and 4 Ti; F to 1 Ti; N to 1 Ti; H to 1 N"}, "top": {"eV_against_the_top_on_the_structures_mesh": 0.0, "parting_Ti1–F2_Å": 3.8, "forming_F2–H6_Å": 0.99, "bonded": "Ti to 1 N and 4 Ti; N to 1 Ti"}, "after": {"eV_against_the_top_on_the_structures_mesh": -0.09, "parting_Ti1–F2_Å": 4.62, "forming_F2–H6_Å": 1.03, "bonded": "Ti to 1 N and 4 Ti; F to 1 Ti; N to 1 Ti"}}, "at_the_top": {"bonds_to_the_slab_Å": {"Ti1–N(s)": [1.88], "Ti1–Ti(s)": [2.76, 2.89, 2.98, 3.11], "N3–Ti(s)": [2.24]}, "own_bonds_Å": {"Ti1–N3": 2.01, "N3–H4": 1.03, "N3–H5": 1.02, "F2–H6": 0.99}, "bader_charge_e": 0.21, "bader_charges_e": {"Ti1": 0.94, "F2": -0.78, "N3": -1.29, "H4": 0.33, "H5": 0.35, "H6": 0.65}, "work_function_eV": {"clean": 3.17, "with_it": 3.35}, "d_band_centre_of_the_bonded_atoms_when_clean_eV": 0.79, "moment_of_the_cell_μB": 1.01, "largest_move_of_a_slab_atom_Å": 0.15, "wavenumbers_cm-1": "31i 46 92 118 145 181 283 325 462 524 578 605 821 885 1450 2722 3321 3417", "structure_Å": "Ti1 0.00 0.00 1.85; F2 -3.69 -0.61 2.52; N3 -0.71 1.85 2.21; H4 -0.05 2.50 2.65; H5 -1.64 2.02 2.59; H6 -4.11 -0.76 1.63; Ti(s) -2.37 -0.50 -0.10; Ti(s) 0.17 -2.23 -0.11; Ti(s) -0.69 2.09 -0.02; Ti(s) 1.93 0.38 -0.08; N(s) -0.22 -0.07 -0.01"}}, "notes": ["HF* has no energy, as it relaxed to F* + H*."], "doubts": ["Some of these results are doubtful; see the notes after them."], "notes_on_the_results": {"doubts": ["No minimum was found for HF on this face, so the barrier leaves out the products. With HF as a gas they lie 3.00 eV above the reactants in rev-vdW-DF2, and 0.45 eV above this top, so freeing it takes at least that much more."]}, "run_times": ["a search for a fragment's poses with the learned potential PET-MAD (101 atoms): 366 s on 16 vCPUs (Intel Xeon).", "a search for a step's saddles with the learned potential PET-MAD (102 atoms): 1,629 s on 16 vCPUs (Intel Xeon).", "rev-vdW-DF2 search for a saddle and its ends in our DFT code, with the learned potential PET-MAD choosing the steps, 2 runs (102 atoms): 976 to 3,157 s each on 16 vCPUs (AMD EPYC).", "rev-vdW-DF2 relaxation of a slab in our DFT code (96 atoms): 72 s on 16 vCPUs (Intel Xeon).", "rev-vdW-DF2 single point on a slab in our DFT code, with a search for lower electronic states, 2 runs (96 atoms): 50 to 317 s each on 16 vCPUs (AMD EPYC, Intel Xeon).", "r²SCAN+rVV10 single point on a slab in our DFT code, with a search for lower electronic states (96 atoms): 131 s on 16 vCPUs (AMD EPYC).", "optB88-vdW single point on a slab in our DFT code, with a search for lower electronic states (96 atoms): 105 s on 16 vCPUs (Intel Xeon).", "RPBE single point on a slab in our DFT code, with a search for lower electronic states (96 atoms): 47 s on 16 vCPUs (Intel Xeon).", "searches for saddles and their ends with a learned potential, and not DFT (102 atoms): 26 s on one shared H100.", "rev-vdW-DF2 single point on a slab in our DFT code, with a search for lower electronic states (102 atoms): 243 s on 32 vCPUs (Intel Xeon).", "r²SCAN+rVV10 single point on a slab in our DFT code, with a search for lower electronic states (102 atoms): 324 s on 32 vCPUs (AMD EPYC).", "optB88-vdW single point on a slab in our DFT code, with a search for lower electronic states (102 atoms): 361 s on 32 vCPUs (AMD EPYC).", "RPBE single point on a slab in our DFT code, with a search for lower electronic states (102 atoms): 221 s on 32 vCPUs (AMD EPYC).", "rev-vdW-DF2 force constants of an adsorbate by finite differences in our DFT code (102 atoms): 2,847 s on 16 vCPUs (Intel Xeon)."]}